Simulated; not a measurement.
{"formula": "SrO", "space_group": "Fm-3m", "property": "shifts of the vibrations at Γ with pressure", "method": {"name": "harmonic modes at Γ, from force constants by perturbation theory in r²SCAN, in cells with 2% less and more volume, with the shape and atoms relaxed", "program": "The DFT code, with our own scripts for the modes and their slopes", "known_error": "In our tests on 14 insulators without moments, half of 62 measured slopes, all under 10 cm⁻¹ per GPa, were met within 0.4, and nine in ten within 1.1."}, "notes": ["A Grüneisen parameter is −d ln ν/d ln V, and a slope is that times the frequency over the bulk modulus, both at zero pressure and 0 K.", "Polar modes are taken at their transverse frequencies.", "In our tests, two codes' Grüneisen parameters differed by up to 0.15 for lines above 170 cm⁻¹, and mostly by up to 0.4 for those from 90 to 150, and none under 90 was compared.", "The remaining notes are on the crystal's structure and ground state.", "The gap in r²SCAN is typically 20 to 30% too narrow, by our tests."], "caution": "The crystal's structure or ground state is in some doubt; see the notes after the results.", "values": {"highest_mode_slope_cm-1_per_GPa": 6.4, "highest_mode_gruneisen_parameter": 2.8, "least_gruneisen_parameter_of_modes_from_50_cm-1": 2.8, "modes": [{"frequency_cm-1": 214, "symmetry": "T1u", "allowed_in": "infrared", "gruneisen_parameter": 2.8, "slope_cm-1_per_GPa": 6.4, "kinetic_energy_and_motion": "O 85%, Sr 15%"}], "bulk_modulus_GPa": 94}, "measured": ["The measured highest zone-centre phonon that isn't an LO mode is 224 cm⁻¹ (quoted by Rakesh Roshan et al., arXiv:2110.13857, 2021).", "A measured frequency includes anharmonicity, which a harmonic one leaves out, and a mode that the measurement doesn't see can lie higher.", "Measured: bulk modulus 91.21 GPa (rock salt, single crystal, 298 K, adiabatic, ultrasonic pulse).", "Measured: bulk modulus 88 GPa (rocksalt, adiabatic)."], "structure": {"cell": {"a": 5.16}, "sites": [["Sr", "4a", 0, 0, 0], ["O", "4b", 0.5, 0.5, 0.5]], "relaxed_in": "r²SCAN", "starting_structure": "a measured one from the Crystallography Open Database"}, "ground_state": {"method": "r²SCAN", "program": "dft", "energy_above_hull_meV_per_atom": 0, "magnetic_order": "none"}, "notes_on_the_results": {"notes": ["A separate calculation of its harmonic spectrum, by frozen waves, found no imaginary mode at its own wavevectors.", "The remaining notes are on the crystal's structure and ground state.", "Learned potentials relaxed some other structures of this formula and put them higher, and DFT didn't calculate them, so one may still be lower."]}, "run_times": {"this_property": ["r²SCAN relaxation in a fixed cell, 3 runs (2 atoms, 10×10×10 k-mesh, 1 step): 1 to 4 s each on 4 vCPUs (Intel Xeon), summing to 7 s.", "r²SCAN DFPT Γ-point phonons with their ground state, 3 runs (2 atoms, 7×7×7 k-mesh): 3 s each on 4 vCPUs (AMD EPYC), summing to 9 s.", "Together these used 64 vCPU-seconds."]}}